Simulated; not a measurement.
{"series": "Binding of L, with a charge of −1, to give Co(II) with 2 × L, at a net charge of 0", "what_changes": "the ligand L", "about": "These values are gathered from the members' own records, and the series may have further members that aren't given here. A pair of members is compared in the methods that have both. The methods disagree on it if two put it in opposite orders, each by more than any stated margin, and it's otherwise too close to tell if one is within that margin. Signs are counted likewise. A percentage is null where the mean size is within the margin. Agreement between methods doesn't show that they're right.", "quantities": [{"quantity": "log₁₀ K of binding, with 12 outer waters", "methods_and_checks": ["Single points in def2-TZVPD and SMD water, with any CCSD(T) in a local approximation (DLPNO) and near its basis limit, on B3LYP-D4's structures and vibrations of the lowest forms that a learned potential proposed, at 25 °C. Any CCSD(T) has ωB97M-V's outer waters. All methods share their arrangements, which scatter by about 6 kJ/mol a solute, so small differences between members may be chance. Against 553 binding constants that were measured, or follow from measured constants, ωB97M-V's values with 12 outer waters were 2.5 powers of ten off on average (50% of their mean size), with a mean error of +1.8. The other methods' average misses were: PBE0-D3(BJ) 3.3, r²SCAN-D4 2.9, CCSD(T) 2.5 (on 131). Between like-charged cases that differ only in the ion or the ligand, the 2741 changes were off by 67% of their measured mean size, and 92% of the 1754 of a power of ten or more had the right sign. Within one oxidation state, the 2708 changes were off by 67% of their measured mean size, and 92% of the 1736 of a power of ten or more had the right sign. The check of ωB97M-V, whose marks were 2 powers of ten, 50% and 85%, was missed."], "members": [{"member": "5-aminotetrazolate, as CH₂N₅⁻", "note": "[Co(CH₂N₅)(H₂O)₅]⁺ + CH₂N₅⁻ ⇌ [Co(CH₂N₅)₂(H₂O)₄] + H₂O.", "ωB97M-V": 0.2, "PBE0-D3(BJ)": -0.3, "r²SCAN-D4": -0.4}, {"member": "acetate, as C₂H₃O₂⁻", "note": "[Co(C₂H₃O₂)(H₂O)₅]⁺ + C₂H₃O₂⁻ ⇌ [Co(C₂H₃O₂)₂(H₂O)₄] + H₂O.", "ωB97M-V": 2.1, "PBE0-D3(BJ)": 2.5, "r²SCAN-D4": 2.3}, {"member": "acetylacetonate, as C₅H₇O₂⁻", "note": "[Co(C₅H₇O₂)(H₂O)₄]⁺ + C₅H₇O₂⁻ ⇌ [Co(C₅H₇O₂)₂(H₂O)₂] + 2 H₂O.", "ωB97M-V": 8.6, "PBE0-D3(BJ)": 9.1, "r²SCAN-D4": 9.4}, {"member": "bromide, as Br⁻", "note": "[CoBr(H₂O)₅]⁺ + Br⁻ ⇌ [CoBr₂(H₂O)₄] + H₂O.", "ωB97M-V": -2.8, "PBE0-D3(BJ)": -2.2, "r²SCAN-D4": -3.1}, {"member": "chloride, as Cl⁻", "note": "[CoCl(H₂O)₅]⁺ + Cl⁻ ⇌ [CoCl₂(H₂O)₄] + H₂O.", "ωB97M-V": -1.4, "PBE0-D3(BJ)": -1.4, "r²SCAN-D4": -1.8}, {"member": "fluoride, as F⁻", "note": "[CoF(H₂O)₅]⁺ + F⁻ ⇌ [CoF₂(H₂O)₄] + H₂O.", "ωB97M-V": -2.1, "PBE0-D3(BJ)": -1.9, "r²SCAN-D4": -2.0}, {"member": "glycinate, as C₂H₄NO₂⁻", "note": "[Co(C₂H₄NO₂)(H₂O)₄]⁺ + C₂H₄NO₂⁻ ⇌ [Co(C₂H₄NO₂)₂(H₂O)₂] + 2 H₂O.", "ωB97M-V": 5.4, "PBE0-D3(BJ)": 6.0, "r²SCAN-D4": 4.9}, {"member": "iodide, as I⁻", "note": "[CoI(H₂O)₅]⁺ + I⁻ ⇌ [CoI₂(H₂O)₄] + H₂O.", "ωB97M-V": -3.0, "PBE0-D3(BJ)": -3.6, "r²SCAN-D4": -3.0}, {"member": "nitrate, as NO₃⁻", "note": "[Co(NO₃)(H₂O)₅]⁺ + NO₃⁻ ⇌ [Co(NO₃)₂(H₂O)₃] + 2 H₂O.", "ωB97M-V": 0.7, "PBE0-D3(BJ)": 2.0, "r²SCAN-D4": 2.3}, {"member": "peroxide, as HO₂⁻", "note": "[Co(HO₂)(H₂O)₅]⁺ + HO₂⁻ ⇌ [Co(HO₂)₂(H₂O)₃] + 2 H₂O.", "ωB97M-V": -0.2, "PBE0-D3(BJ)": 1.7, "r²SCAN-D4": 1.9}, {"member": "phosphate, as H₂PO₄⁻", "note": "[Co(H₂PO₄)(H₂O)₅]⁺ + H₂PO₄⁻ ⇌ [Co(H₂PO₄)₂(H₂O)₄] + H₂O.", "ωB97M-V": 1.5, "PBE0-D3(BJ)": 1.6, "r²SCAN-D4": 0.9}, {"member": "silicate, as H₃SiO₄⁻", "note": "[Co(H₃SiO₄)(H₂O)₅]⁺ + H₃SiO₄⁻ ⇌ [Co(H₃SiO₄)₂(H₂O)₄] + H₂O.", "ωB97M-V": 5.2, "PBE0-D3(BJ)": 4.6, "r²SCAN-D4": 4.6}], "agreement": {"margin": 0.5, "all methods": {"on_each_member's_sign": {"agree": 10, "disagree": 0, "too_close_to_tell": 2}, "on_each_pair's_order": {"agree": 55, "disagree": 2, "too_close_to_tell": 9}}, "PBE0-D3(BJ) against ωB97M-V": {"on_each_member's_sign": {"agree": 10, "disagree": 0, "too_close_to_tell": 2}, "on_each_pair's_order": {"agree": 56, "disagree": 0, "too_close_to_tell": 10}, "mean_difference": 0.325, "mean_absolute_difference_as_percent_of_the_mean_size": 22.0, "mean_absolute_difference_in_changes_between_members_as_percent_of_their_mean_size": 20.6}, "r²SCAN-D4 against ωB97M-V": {"on_each_member's_sign": {"agree": 10, "disagree": 0, "too_close_to_tell": 2}, "on_each_pair's_order": {"agree": 56, "disagree": 2, "too_close_to_tell": 8}, "mean_difference": 0.15, "mean_absolute_difference_as_percent_of_the_mean_size": 23.5, "mean_absolute_difference_in_changes_between_members_as_percent_of_their_mean_size": 23.4}}}, {"quantity": "log₁₀ K of binding, with no outer waters", "methods_and_checks": ["Single points in def2-TZVPD and SMD water, with any CCSD(T) in a local approximation (DLPNO) and near its basis limit, on B3LYP-D4's structures and vibrations of the lowest forms that a learned potential proposed, at 25 °C. Each species' form was chosen by ωB97M-V, allowing for outer waters, and so needn't be its lowest without them, or in another method. Against 553 binding constants that were measured, or follow from measured constants, ωB97M-V's values with no outer waters were 9.3 powers of ten off on average (185% of their mean size), with a mean error of +9.3. Between like-charged cases that differ only in the ion or the ligand, the 2741 changes were off by 121% of their measured mean size, and 93% of the 1754 of a power of ten or more had the right sign. Within one oxidation state, the 2708 changes were off by 120% of their measured mean size, and 93% of the 1736 of a power of ten or more had the right sign. The check of ωB97M-V, whose marks were 2 powers of ten, 50% and 85%, was missed."]}, {"quantity": "the product's shortest bond from the centre to that ligand, in Å", "methods_and_checks": ["B3LYP-D4 in C-PCM water, with no outer waters. Each species' form was chosen by ωB97M-V, allowing for outer waters, and so needn't be its lowest without them, or in another method."], "members": [{"member": "5-aminotetrazolate, as CH₂N₅⁻", "note": "In [Co(CH₂N₅)₂(H₂O)₄].", "B3LYP-D4": 2.078}, {"member": "acetate, as C₂H₃O₂⁻", "note": "In [Co(C₂H₃O₂)₂(H₂O)₄].", "B3LYP-D4": 2.061}, {"member": "acetylacetonate, as C₅H₇O₂⁻", "note": "In [Co(C₅H₇O₂)₂(H₂O)₂].", "B3LYP-D4": 2.042}, {"member": "bromide, as Br⁻", "note": "In [CoBr₂(H₂O)₄].", "B3LYP-D4": 2.577}, {"member": "chloride, as Cl⁻", "note": "In [CoCl₂(H₂O)₄].", "B3LYP-D4": 2.391}, {"member": "fluoride, as F⁻", "note": "In [CoF₂(H₂O)₄].", "B3LYP-D4": 1.96}, {"member": "glycinate, as C₂H₄NO₂⁻", "note": "In [Co(C₂H₄NO₂)₂(H₂O)₂].", "B3LYP-D4": 2.092}, {"member": "iodide, as I⁻", "note": "In [CoI₂(H₂O)₄].", "B3LYP-D4": 2.796}, {"member": "nitrate, as NO₃⁻", "note": "In [Co(NO₃)₂(H₂O)₃].", "B3LYP-D4": 2.212}, {"member": "peroxide, as HO₂⁻", "note": "In [Co(HO₂)₂(H₂O)₃].", "B3LYP-D4": 1.924}, {"member": "phosphate, as H₂PO₄⁻", "note": "In [Co(H₂PO₄)₂(H₂O)₄].", "B3LYP-D4": 2.093}, {"member": "silicate, as H₃SiO₄⁻", "note": "In [Co(H₃SiO₄)₂(H₂O)₄].", "B3LYP-D4": 2.029}]}]}